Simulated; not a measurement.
{"formula": "AgVO3·H2O", "space_group": "Pnma", "property": "refractive index and optical absorption", "method": {"name": "r²SCAN+rVV10 by independent particles, moved to HSE06's gap, without excitons, local fields, phonons or spin–orbit coupling", "program": "dft", "known_error": "In our tests on 54 crystals with direct gaps over 1.2 eV, it missed the refractive index measured below the gap by 3% on average, while Abbe numbers were about a quarter too high, and absorption near the edge was often only half the measured."}, "notes": ["Local fields would lower the index and the absorption most for light polarised perpendicular to its layers. In our tests on four layered semiconductors, that index less the one within the layers was 0.2 to 0.6 too high, so a large birefringence may be half the real one, and a small one many times too small or of the wrong sign.", "The onsets share the error of HSE06's gap. In our tests on 25 oxides of early transition metals to which it gave 2 to 4 eV, HSE06 missed the measured gap, mostly an edge of absorption, by 0.4 eV on average, and was usually too wide.", "Coordinates of k are in the reciprocal axes of the conventional cell.", "The remaining notes are on the crystal's structure and ground state.", "r²SCAN+rVV10 puts Cu's and Ag's filled d levels too high, so such a compound's gap is typically 0.8 to 1.5 eV too narrow, and can close."], "caution": "The crystal's structure or ground state is in some doubt; see the notes after the results.", "values": {"refractive_index_at_long_wavelengths": 2.03, "electronic_permittivity": 4.12, "refractive_index_at_589_nm": 2.11, "refractive_index_at_589_nm_by_polarisation": {"along a": 2.22, "along b": 2.04, "along c": 2.07}, "birefringence_at_long_wavelengths": 0.147, "birefringence_at_589_nm": 0.184, "abbe_number": 15, "onset_of_direct_absorption_at_1_per_μm_eV": 3.42, "onset_above_band_gap_eV": 0.09, "onset_of_direct_absorption_at_10_per_μm_eV": 3.43, "direct_absorption_at_589_nm_per_μm": 0, "efficiency_of_an_ideal_solar_cell_0.5_μm_thick_by_direct_absorption_percent": 1.5}, "structure": {"cell": {"a": 6.565, "b": 3.69, "c": 15.382}, "sites": [["Ag", "4c", 0.0861, 0.25, 0.0941], ["V", "4c", 0.3804, 0.25, 0.9387], ["O", "4c", 0.0842, 0.25, 0.4685], ["O", "4c", 0.1243, 0.25, 0.9453], ["O", "4c", 0.1995, 0.25, 0.2282], ["O", "4c", 0.4513, 0.25, 0.8372], ["H", "8d", 0.1427, 0.0449, 0.2608]], "relaxed_in": "r²SCAN+rVV10", "starting_structure": "a measured one from the Crystallography Open Database"}, "ground_state": {"method": "r²SCAN+rVV10", "program": "dft", "energy_above_hull_meV_per_atom": 57, "magnetic_order": "none"}, "notes_on_the_results": {"notes": ["Every transition is moved up by 1.28 eV, which makes the least direct gap 3.42 eV, as in HSE06. The band gap in HSE06 is 3.33 eV, and without phonons nothing is absorbed between the two.", "The transition across r²SCAN+rVV10's least direct gap, at a point near k = (0.4, 0.38, 0), is weak: its Kane energy 2|p|²/m is 0.12 eV, as a mean over polarisations (0.37 along a, 0.00 along b and 0.00 along c). Several states lie at each end, and the Kane energy is summed over those at one end. No transition at that point up to 3.0 eV higher has a mean Kane energy of 1 eV. But absorption is strong just above that gap, so the transition across the least direct gap doesn't describe the edge.", "Some polarisation reaches 1 per μm at 3.42 eV, and at 3.74 eV all of them do, a spread of 0.32 eV. By axis, it is first reached at 3.42 eV along a, 3.43 eV along b and 3.74 eV along c.", "Up to 10 eV, the mean ε₂, smoothed, has 5 peaks, of which the lowest in energy and the most prominent are 1.2 at 3.5 eV, 4.5 at 4.4 eV, 4.4 at 7.3 eV and 4.4 at 9.2 eV.", "The remaining notes are on the crystal's structure and ground state.", "The crystal's relaxation moved far from the starting structure.", "Its volume ends 9% smaller and its cell's a ends 8% shorter than in the measured structure from which it began. The calculation leaves out thermal and zero-point expansion."]}, "run_times": {"this_property": ["HSE06 single point with band energies (32 atoms, 24 k-points, bands at 7 k-points): 57 s on 16 vCPUs (AMD EPYC).", "r²SCAN+rVV10 single point with independent-particle optics, 2 runs (32 atoms, 48 k-points): 22 s (1 k-point for the optics, 64 empty bands) and 4.2 min (106 empty bands) on 16 vCPUs (AMD EPYC).", "Together these used 88 vCPU-minutes."]}}